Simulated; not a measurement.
{"formula": "La3AgSnS7", "space_group": "P6_3", "property": "vacancy", "of": {"defect": "S vacancy", "site": ["S", "2b", "1/3", "2/3", 0.2541], "charge": 0}, "method": {"name": "r²SCAN supercell, relaxed in a fixed cell", "program": "dft", "known_error": "In 25 pure metals the vacancy's energy was 0.3 eV from the measured one on average and up to 1.1 eV off, and five vacancies other than O's in compounds with a gap were 0.2 to 1.1 eV too low; no alloy or metallic compound was checked, and of magnetic compounds only two oxides, whose O vacancies were 0.3 and 0.9 eV too high."}, "notes": ["It is in a supercell of 72 atoms that repeats every 10.5 Å.", "In the compound the chemical potential of S is at most its element's, and wherever it is lower, the vacancy costs less by as much.", "Only the neutral defect was calculated, though in a crystal with a gap a charged one may cost less.", "An element's sites are numbered in the order in which the structure lists them.", "The values leave out spin–orbit coupling.", "The remaining notes are on the crystal's structure and ground state.", "r²SCAN puts Cu's and Ag's filled d levels too high, so such a compound's gap is typically 0.6 to 1.1 eV too narrow, and can close."], "structure": {"cell": {"a": 10.486, "c": 6.049}, "sites": [["Ag", "2a", 0, 0, 0], ["La", "6c", 0.1311, 0.359, 0.0654], ["Sn", "2b", "1/3", "2/3", 0.6435], ["S", "2b", "1/3", "2/3", 0.2541], ["S", "6c", 0.0953, 0.5788, 0.8108], ["S", "6c", 0.1003, 0.2664, 0.5392]], "relaxed_in": "r²SCAN", "starting_structure": "a calculated one from the Materials Project"}, "values": {"formation_energy_with_its_atom_put_in_its_element_eV": 1.58, "the_same_with_no_atom_moved_eV": 2.53, "element_as": "orthorhombic S₈ (space group Fddd)", "change_of_net_moment_muB": 0.0}, "ground_state": {"method": "r²SCAN", "program": "dft", "energy_above_hull_meV_per_atom": 0, "magnetic_order": "none"}, "notes_on_the_results": {"notes": ["Of the sites that DFT relaxed, the cheapest is S1.", "Relaxing moves the nearest atom, Sn, by 0.48 Å inwards.", "The crystal's gap in r²SCAN is 2.40 eV, and the vacancy leaves no level deep in it, and no free electrons or holes. Its filled levels lie in the valence band or near it, so any electrons that it frees lie that low, which doesn't rule out a deep donor.", "A learned potential (PET-OMat) gave DFT its first guesses, and found no other low minimum by pushing the atoms around this vacancy. From the undistorted crystal, DFT reached the same energy. Also relaxed: S2, at the same energy (its largest move is Sn's 0.49 Å). A further site was relaxed only with that potential, which puts S3 higher, though it can misrank them."]}, "run_times": {"this_property": ["The learned potential PET-OMat, relaxations of a supercell with a vacancy (71 atoms, 3 defect positions): 59 s on 16 vCPUs (AMD EPYC).", "r²SCAN relaxation in a fixed cell, 5 runs (4 k-points): from 23 s (71 atoms, 4 steps) to 34 s (71 atoms, 8 steps) on 16 vCPUs (AMD EPYC), summing to 2.3 min.", "r²SCAN single point, 11 runs (71 atoms): from 16 s (4 k-points) to 63 s (18 k-points) on 16 vCPUs (AMD EPYC), summing to 5.9 min.", "r²SCAN single point, 3 runs: from 16 s (24 atoms, 12 k-points) to 36 s (24 atoms, 54 k-points) on 4 vCPUs (AMD EPYC), summing to 83 s.", "Together these used 2.5 vCPU-hours.", "Its runs, timed or not, include those on the perfect crystal, but not any shared ones behind its element's energy."]}}